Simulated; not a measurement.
{"formula": "Fe2PdPt8", "space_group": "C2/m", "property": "magnetic ground state among collinear orders", "method": {"name": "r²SCAN", "program": "dft", "known_error": "On metals of V to Ni other than oxides and halides in our tests, it told rightly whether a magnet has a net moment or is an antiferromagnet in 82 of 96, made strong magnets' net moments 14% too large on average, and gave moments to 13 of 22 that have no magnetic order. Its competing phases and elements may have used any of our builds. Put on one zero, their energies agreed within 0.13 meV per atom in nine of ten, but about one magnetic run in fifty ended in another state."}, "notes": ["The moments are spins alone, and a site's is that within a sphere whose radius is about 0.4 of its atom's shortest bond.", "A label such as Pt1 counts that element's sites, in the structure's order.", "The values with spin–orbit coupling rest on a further run, with no atom moved and the spins started along c. All the others leave it out.", "Moments that are too large can reverse the polarisation's sign, as they do in iron.", "r²SCAN puts the magnetic metals Cr, Fe and Co too low in energy beside many of their compounds, so one that has been made can seem unstable, most of all where that element is among its competing phases.", "In our tests r²SCAN made most magnetic metals' net moments too large, a few by over half. A weak moment can be several times too large, and even a large one may not be real."], "caution": "Some of these results are doubtful; see the notes after them.", "structure": {"cell": {"a": 14.015, "b": 3.894, "c": 6.228, "beta": 106.2}, "sites": [["Fe", "4i", 0.2739, 0, 0.3509], ["Pd", "2a", 0, 0, 0], ["Pt", "4i", 0.0991, 0, 0.462], ["Pt", "4i", 0.1822, 0, 0.9149], ["Pt", "4i", 0.3555, 0, 0.7945], ["Pt", "4i", 0.4521, 0, 0.2736]], "relaxed_in": "r²SCAN", "starting_structure": "a calculated one from the Alexandria database"}, "values": {"magnetic_order": "ferromagnetic", "kind_of_order_is_decided_in_this_method": true, "net_moment_μB_per_formula_unit": 9.59, "magnetisation_T": 0.68, "site_moments_μB": {"Fe": 3.48, "Pd": 0.24, "Pt1": 0.36, "Pt2": 0.32, "Pt3": 0.36, "Pt4": 0.29}, "spin_polarisation_at_fermi_level_percent": -21, "with_spin_orbit": {"sizes_of_spin_moments_μB": {"Fe": 3.46, "Pd": 0.22, "Pt": 0.3}, "net_spin_moment_μB_per_formula_unit": 9.29}, "without_it_on_the_same_k_points": {"sizes_of_spin_moments_μB": {"Fe": 3.48, "Pd": 0.24, "Pt": 0.33}, "net_spin_moment_μB_per_formula_unit": 9.54}, "list_of_orders": [{"order": "parallel spins", "energy_meV_per_magnetic_atom": 0}, {"order": "spins opposed in none of the Fe–Fe pairs at 2.90 Å, none at 4.66 Å and all at 6.09 Å", "energy_meV_per_magnetic_atom": 14.0}, {"order": "spins opposed in none of the Fe–Fe pairs at 2.90 Å, half at 4.66 Å and all at 6.09 Å", "energy_meV_per_magnetic_atom": 30}, {"order": "spins opposed in none of the Fe–Fe pairs at 2.90 Å, all at 4.66 Å and none at 6.09 Å", "energy_meV_per_magnetic_atom": 38}, {"order": "spins opposed in all of the Fe–Fe pairs at 2.90 Å, none at 4.66 Å and all at 6.09 Å", "energy_meV_per_magnetic_atom": 62}]}, "ground_state": {"method": "r²SCAN", "program": "dft", "energy_above_hull_meV_per_atom": 31}, "notes_on_the_results": {"notes": ["By their coarse meshes of k-points, the list's energies can be several meV off.", "The polarisation is averaged over about 0.1 eV, and is negative since it favours the minority spin.", "This is the lowest state found from 15 collinear starts. The list's distances and energies, per Fe, are from rougher runs with fewer k-points, on the structure relaxed from parallel spins. With the full k-points, and relaxed only where that promised a gain, the best other state lies 15.9 meV per Fe higher. The list leaves out further states, from +48 up."]}}